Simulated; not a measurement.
{"material": "amorphous La₂Si₂O₇", "defect": "Al in place of Si", "method": "These results are calculated by density functional theory, in the hybrid HSE06 unless a key names another functional. The film is modelled by 6 periodic cells, with no surface, which were chosen from 8 for a low energy, a wide gap and few dangling bonds. First the learned potential PET-MAD-S 1.6 quenched them from the melt at about 70 K/ps, with springs to keep hot anions from pairing. r²SCAN then aged each by keeping whichever of over 100 local disturbances lowered it, and r²SCAN+rVV10 relaxed it to zero stress. Plain r²SCAN then relaxed its atoms once more. Each site is a random Si atom of a cell. The film only relaxes about the defect, and isn't melted or annealed with it, so an impurity that was there during growth may be bonded otherwise. Our plane-wave PAW DFT code relaxed each charge at fixed volume and spin, first in r²SCAN (500 eV) from distorted starts and from the neighbouring charges' structures, and then in HSE06 (450 eV) from the best of those, at Γ. Spin–orbit coupling and zero-point motion are left out. Charged cells have Kumagai and Oba's correction, and vertical levels that of Gake et al., both in our own code, with the film's dielectric constants from perturbation theory in r²SCAN, at Γ in one to three of its cells.", "known_error": "In our tests, mostly on vacancies, H and main-group guests in oxides and nitrides, a site's thermodynamic level in HSE06 moved by 0.05 eV in VASP at the same structures (root mean square), by 0.2 in a cell four times as large, and by 0.2 with 60% more starts, which moved a mean of six sites by 0.1. Most hardly moved, and a few by 1 eV or more. Those starts moved HSE06's vertical levels by 0.4 eV, and formation energies in both HSE06 and r²SCAN by 0.2, apart from two sites in Si₃N₄. Where we compared them, HSE06's gaps of such cells lay from about 1.5 eV under measured ones (SiO₂ and AlN) to about 1 over (Nb₂O₅), so whether a level near an edge is in a real film's gap isn't settled.", "check_against_measurements": "In HSE06, eleven vertical levels in amorphous oxides were 0.9 eV from measured absorption, photoemission and detrapping energies (root mean square), which misses our bar of 0.6, though an absorption also has the attraction that these leave out. The error in a change was 1.2 eV, against 2.1 for predicting none. HSE06's thermodynamic levels in two silicate glasses failed against redox potentials in melts: under 80% of pairs were in order, and changes were worse than predicting none. A melt compensates each charge and these cells don't, and the errors follow the defect's charge, by about 1 eV for each unit.", "definitions": "A level is the Fermi level at which two relaxed charges are equal in energy, whatever barrier lies between them. A vertical level keeps the atoms of its first charge, and has no attraction between electron and hole. Each method's edges are its own highest filled and lowest empty levels of the same cell with nothing added. They can be tail states, and they and the film's own traps can lie on the miscoordinated atoms that a fast quench leaves. U is the level at which a charge gains an electron less that at which it loses one. It is given only at sites where every carrier is on or beside the defect, and the spin on the Al changes in both steps with no bond between anions made or broken, so its mean needn't be the difference of the mean levels. A carrier counts as spread if under about half of it lies in a sphere of 15 atoms' volume. So small a cell can't hold a shallow, hydrogen-like state. A state with no unpaired electron is spin-restricted. Each method has its own state of each charge, which is the lowest that it found, except that one with a spread carrier has to be 0.7 eV lower to count, and one with a carrier trapped elsewhere 0.5 eV. Charges that weren't tried can be lower, as the film itself can trap further carriers. A bond is any contact within 0.45 Å of the covalent radii's sum that no third atom bridges at over 80°. Formation energies have the Fermi level at the method's own valence edge, and exchange atoms with fcc Al and Si. They leave out what the glass itself gained, where undoing the defect shows a gain. If the Al held all the change, its formal valence would be the charge plus 4. An atom's spin or share is that in its Voronoi cell.", "charges_tried": ["0", "−1"], "site": "4 of 6", "place_angstrom": [1.83, 0.02, 4.26], "bonds_of_the_Si_that_was_there_in_r2scan": "O at 1.59, O at 1.61, O at 1.62, O at 1.66 Å", "the_host_cells_atoms_by_number_of_bonds_in_r2scan": {"La": {"7": 9, "8": 11}, "O": {"2": 6, "3": 37, "4": 27}, "Si": {"4": 20}}, "structure_before_relaxing_made_from_the_r2scan_host": {"lattice_angstrom": [[11.594, 0.433, 0.045], [0.423, 11.785, 0.27], [0.039, 0.266, 11.547]], "positions_angstrom": {"La1": [11.69, 1.93, 10.13], "La2": [5.4, 6.69, 3.81], "La3": [5.54, 3.78, 9.03], "La4": [1.68, 7.11, 2.46], "La5": [2.42, 5.55, 10.55], "La6": [10.77, 10.12, 4.49], "La7": [8.14, 5.8, 6.64], "La8": [7.86, 1.91, 0.59], "La9": [6.94, 9.87, 1.71], "La10": [2.31, 8.51, 5.87], "La11": [8.22, 9.17, 9.61], "La12": [11.23, 7.42, 8.13], "La13": [4.3, 11.31, -0.35], "La14": [8.88, 5.69, 10.52], "La15": [5.72, 9.76, 6.34], "La16": [11.24, 1.86, 6.17], "La17": [9.52, 6.13, 2.95], "La18": [7.69, 0.69, 6.08], "La19": [2.5, 3.75, 3.77], "La20": [3.79, 1.37, 6.9], "O21": [11.83, 5.57, 4.06], "O22": [1.17, 5.06, 8.59], "O23": [5.04, 6.18, 0.65], "O24": [7.42, 1.89, 9.53], "O25": [5.51, 12.78, 9.32], "O26": [6.96, 2.61, 4.5], "O27": [6.04, 2.8, 6.89], "O28": [5.96, 5.86, 8.06], "O29": [0.39, 9.15, 11.38], "O30": [3.55, 8.46, 3.29], "O31": [6.94, 7.68, 5.48], "O32": [5.33, 1.5, 0.43], "O33": [8.02, 8.3, 3.1], "O34": [1.81, 0.94, 11.66], "O35": [9.4, 1.95, 4.73], "O36": [0.67, 3.67, 10.91], "O37": [2.05, 1.39, 5.09], "O38": [5.17, 3.83, 1.8], "O39": [0.91, 8.43, 4.11], "O40": [6.08, 4.99, 5.26], "O41": [8.93, 7.01, 8.53], "O42": [1.37, 4.0, 6.07], "O43": [10.89, 7.77, 1.8], "O44": [10.59, 5.49, 6.58], "O45": [0.71, 11.15, 8.43], "O46": [10.34, 11.55, 6.72], "O47": [8.82, 4.54, 4.57], "O48": [3.11, 2.29, 1.72], "O49": [8.54, 3.02, 2.39], "O50": [0.53, 2.5, 1.81], "O51": [6.31, 8.57, 8.31], "O52": [4.29, 7.69, 7.0], "O53": [1.46, 4.9, 1.29], "O54": [5.73, 9.53, 3.85], "O55": [9.49, 2.04, 7.83], "O56": [4.49, 10.74, 1.95], "O57": [4.0, 3.8, 10.99], "O58": [3.32, 5.77, 3.69], "O59": [3.26, 3.56, 8.01], "O60": [9.45, 9.68, 0.51], "O61": [6.91, 4.52, 11.41], "O62": [11.02, 10.83, 2.35], "O63": [8.01, 4.22, 8.55], "O64": [0.96, 11.17, 5.2], "O65": [8.16, 10.04, 5.28], "O66": [7.0, 11.34, 10.95], "O67": [2.44, 0.51, 9.03], "O68": [9.53, 3.19, 10.31], "O69": [7.12, 7.39, 10.9], "O70": [3.52, 10.73, 4.56], "O71": [10.12, 7.74, 10.82], "O72": [5.87, 11.94, 6.24], "O73": [5.31, 8.88, 0.04], "O74": [7.66, 11.35, 8.43], "O75": [1.63, 0.33, 2.7], "O76": [1.45, 7.59, 9.46], "O77": [4.32, 2.97, 4.97], "O78": [2.56, 7.76, 11.76], "O79": [3.18, 10.48, 7.41], "O80": [0.26, 9.03, 6.87], "O81": [9.88, 0.77, 11.46], "O82": [1.09, 6.57, 6.18], "O83": [2.54, 9.91, 10.04], "O84": [10.27, 9.83, 8.85], "O85": [8.49, 11.58, 1.96], "O86": [7.05, 5.7, 2.22], "O87": [4.61, 7.21, 9.77], "O88": [10.37, 4.9, 1.03], "O89": [0.79, 2.45, 7.99], "O90": [9.53, 7.72, 5.08], "Si91": [0.27, 3.86, 0.87], "Si92": [10.62, 8.49, 0.39], "Si93": [7.01, 12.23, 9.6], "Si94": [9.93, 11.14, 1.26], "Si95": [1.67, 3.8, 7.73], "Si96": [8.14, 8.49, 4.73], "Si97": [11.13, 10.62, 7.77], "Si98": [1.75, 8.6, 10.66], "Si99": [2.35, 10.9, 8.71], "Si100": [4.25, 9.9, 3.3], "Si101": [8.48, 3.08, 3.99], "Si102": [5.8, 3.42, 5.39], "Si103": [5.27, 7.3, 8.23], "Si104": [6.13, 5.0, 1.11], "Si105": [5.52, 7.63, 11.11], "Si106": [8.7, 2.83, 8.96], "Si107": [11.91, 5.7, 5.68], "Si108": [1.73, 1.4, 1.53], "Si109": [4.41, 2.76, 0.8], "Al110": [1.83, 0.02, 4.26]}}, "gap_in_hse06_ev": 5.71, "gap_in_r2scan_ev": 4.49, "levels": [{"charges": "0/−1", "above_valence_edge_in_hse06_ev": 1.24, "below_conduction_edge_in_hse06_ev": 4.47, "above_valence_edge_in_r2scan_ev": 0.54, "notes_on_hse06": ["Here a carrier lies mainly on the film's atoms beyond the defect's first neighbours at charge 0, in a trap that the film has anyway or that the defect made."]}], "states_in_hse06": [{"charge": "0", "unpaired_electrons": 1, "carriers": "some trapped elsewhere in the film", "lowest_of_the_charges_tried_at_fermi_levels": "below 1.24 eV", "formation_energy_in_r2scan_ev": 1.86, "bonds_of_the_added_Al": "O at 1.69, O at 1.71, O at 1.75, O at 1.78 Å", "atoms_with_most_spin": [{"atom": "O39", "spin": 0.69, "from_the_added_atom_angstrom": 4.0, "bonds": "La at 2.31, La at 2.36, La at 2.38 Å"}, {"atom": "O82", "spin": 0.28, "from_the_added_atom_angstrom": 5.4, "bonds": "Si at 1.63, La at 2.39, La at 2.56 Å"}], "unpaired_electrons_tried_in_either_method": [1], "starts": {"HSE06": 3, "r²SCAN": 10}, "largest_force_ev_per_angstrom": 0.038, "relaxed_positions_of_atoms_that_moved_over_0.15_angstrom": {"La4": [1.67, 6.93, 2.47], "La10": [2.34, 8.72, 5.9], "La15": [5.8, 9.72, 6.18], "La19": [2.5, 3.53, 3.86], "O22": [1.31, 5.16, 8.49], "O30": [3.34, 8.43, 3.36], "O36": [0.6, 3.76, 10.76], "O37": [1.99, 1.41, 5.39], "O39": [0.71, 8.11, 4.3], "O48": [3.04, 2.51, 1.57], "O50": [0.44, 2.54, 1.63], "O53": [1.37, 4.97, 1.13], "O54": [5.7, 9.23, 3.73], "O57": [4.07, 3.89, 10.89], "O58": [3.3, 5.58, 3.59], "O64": [0.97, 10.97, 5.21], "O70": [3.69, 10.63, 4.61], "O75": [1.77, 0.68, 2.8], "O82": [1.07, 6.69, 5.95], "Si91": [0.19, 3.91, 0.73]}}, {"charge": "−1", "unpaired_electrons": 0, "lowest_of_the_charges_tried_at_fermi_levels": "above 1.24 eV", "formation_energy_in_r2scan_ev": 2.4, "correction_included_in_hse06_ev": 0.13, "bonds_of_the_added_Al": "O at 1.70, O at 1.71, O at 1.75, O at 1.78 Å", "unpaired_electrons_tried_in_either_method": [0], "starts": {"HSE06": 1, "r²SCAN": 8}, "largest_force_ev_per_angstrom": 0.011, "relaxed_positions_of_atoms_that_moved_over_0.15_angstrom": {"La15": [5.74, 9.71, 6.19], "La19": [2.47, 3.58, 3.88], "O30": [3.6, 8.3, 3.26], "O37": [2.04, 1.41, 5.34], "O48": [3.06, 2.49, 1.62], "O53": [1.36, 4.97, 1.19], "O54": [5.79, 9.4, 3.74], "O58": [3.3, 5.6, 3.67], "O70": [3.61, 10.53, 4.58], "O75": [1.78, 0.56, 2.75]}}]}